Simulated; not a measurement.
{"formula": "Ag2MnAuCl8", "space_group": "P-1", "property": "band gap", "method": {"name": "HSE06, without phonons or spin–orbit coupling, but for the values that name the coupling", "program": "dft", "known_error": "In our tests on 44 magnetic insulators of 3d metals, HSE06 missed the measured gap, mostly an edge of absorption, by 0.7 eV on average, and was usually too wide."}, "notes": ["The least direct gap is taken within one spin.", "HSE06's band edges were sought on its k-mesh, at points where the ground state's bands lie at or near their edges, and where its own levels pointed to a narrower gap. So a place that symmetry doesn't fix is usually taken from those bands, and is only rough.", "HSE06 can hold up moments and open a false gap in a compound that is really a metal, as many with one d electron or a mixed valence are.", "That is with the moments along c, and is only an estimate, since a magnet's band edges may be other states in the two methods.", "Coordinates of k are in the reciprocal axes of the conventional cell.", "The remaining notes are on the crystal's structure and ground state.", "r²SCAN+U can choose the wrong magnetic order, or give one to a crystal that really has none."], "caution": "The crystal's structure or ground state is in some doubt; see the notes after the results.", "structure": {"cell": {"a": 5.926, "b": 6.044, "c": 8.146, "alpha": 84.17, "beta": 83.59, "gamma": 84.32}, "sites": [["Ag", "2i", 0.4756, 0.5329, 0.7546], ["Mn", "1a", 0, 0, 0], ["Au", "1b", 0, 0, 0.5], ["Cl", "2i", 0.1922, 0.1658, 0.2615], ["Cl", "2i", 0.2516, 0.1574, 0.7995], ["Cl", "2i", 0.2468, 0.6778, 0.0199], ["Cl", "2i", 0.2623, 0.6846, 0.4902]], "relaxed_in": "r²SCAN+U (U = 1.7 eV on Mn)", "starting_structure": "a calculated one from the Alexandria database"}, "values": {"band_gap_eV": 1.1, "gap_type": "indirect", "valence_top_at": "near k = (0.25, 0.26, −0.02)", "conduction_bottom_at": "near k = (0.3, 0.29, 0.55)", "least_direct_gap_eV": 1.19, "least_direct_gap_at": "zone-boundary point k = (0.5, 0.5, 0)", "band_gap_with_spin_orbit_eV": 1.12, "sizes_of_the_largest_moments_within_atomic_spheres_μB": {"Mn": 3.79}}, "ground_state": {"method": "r²SCAN+U", "program": "dft", "energy_above_hull_meV_per_atom": 33, "band_gap_eV": 0.24, "band_gap_with_spin_orbit_eV": 0.26, "magnetic_order": "ferromagnetic", "kind_of_order_is_decided_in_this_method": false}, "notes_on_the_results": {"notes": ["Both edges belong to the majority spin.", "The gap with spin–orbit coupling is HSE06's, plus the 0.02 eV that the coupling adds to the gap in r²SCAN+U on this structure.", "The coupling changes the ground state's gap by at most a third, and on average narrows its direct gaps by under a third of the least one, so the bands are taken not to be inverted by it.", "The remaining notes are on the crystal's structure and ground state.", "Started from a learned potential's guess instead, DFT relaxes the crystal into another form, with space group P-1 and 26.36 Å³ per atom, which is 6 meV per atom lower, and which the energy above the hull doesn't count.", "The magnetic order is undecided, since the lowest states are too close to rank with confidence.", "The gap depends on the order: in r²SCAN+U and on the same k-points, another state, with opposed spins and no net moment, has a gap that is 0.18 eV wider."]}, "run_times": {"this_property": ["HSE06 single point with band energies, 4 runs (12 atoms, 32 k-points, spin-polarised): from 57 s (bands at 7 k-points) to 94 s (bands at 10 k-points) on 16 vCPUs (Intel Xeon), summing to 5.3 min."]}}